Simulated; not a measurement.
{"formula": "Ba2CoMnAl2F14", "space_group": "C2/c", "property": "band gap and magnetic moments under pressure", "method": {"name": "r²SCAN+U (U = 2.3 eV on Co and 1.7 eV on Mn), from cells of slightly less and more volume with the shape and atoms relaxed, at 0 K", "program": "dft", "known_error": "In our tests of r²SCAN on nine mostly stiff crystals without moments, the gap's dE/d ln V was on average 1.0 eV from the measured one and its dE/dP 7 meV per GPa, though a soft crystal's error per GPa can be many times that, and those tests say nothing of a magnet's slopes."}, "notes": ["The remaining notes are on the crystal's structure and ground state.", "In our tests on five chlorides and bromides, the gap in r²SCAN with a U was up to 1.5 eV too narrow. We have tested no fluoride, whose gap may be several eV too narrow.", "r²SCAN+U can choose the wrong magnetic order, or give one to a crystal that really has none."], "caution": "The crystal's structure or ground state is in some doubt; see the notes after the results.", "values": {"gap_slope_with_pressure_meV_per_GPa": -15.5, "gap_slope_with_log_volume_eV": 1.18, "least_direct_gap_slope_with_log_volume_eV": 1.16, "log_moment_slope_with_log_volume": 0.01, "hydrostatic_bulk_modulus_GPa": 76.3}, "structure": {"cell": {"a": 13.656, "b": 5.175, "c": 14.365, "beta": 91.39}, "sites": [["Ba", "8f", 0.1904, 0.4613, 0.1198], ["Co", "4a", 0, 0, 0], ["Mn", "4e", 0, 0.9497, 0.25], ["Al", "8f", 0.1173, 0.5046, 0.3754], ["F", "8f", 0.0043, 0.4073, 0.6581], ["F", "8f", 0.0616, 0.0657, 0.126], ["F", "8f", 0.0799, 0.3222, 0.4756], ["F", "8f", 0.1199, 0.2281, 0.3003], ["F", "8f", 0.1222, 0.207, 0.952], ["F", "8f", 0.1607, 0.2895, 0.7818], ["F", "8f", 0.2418, 0.4507, 0.4139]], "relaxed_in": "r²SCAN+U (U = 2.3 eV on Co and 1.7 eV on Mn)", "starting_structure": "a calculated one from the Materials Project"}, "ground_state": {"method": "r²SCAN+U", "program": "dft", "energy_above_hull_meV_per_atom": 0, "band_gap_eV": 4.02, "magnetic_order": "ferrimagnetic", "kind_of_order_is_decided_in_this_method": false}, "notes_on_the_results": {"notes": ["With 2% less and more volume (steps of 0.02 in ln V), and the shape and atoms relaxed, in the same magnetic order, the pressure changes by +1.62 and −1.44 GPa, which is a bulk modulus of 76.3 GPa. Each 1% of volume changes a by 0.43%, b by 0.28% and c by 0.29%, and the angles too.", "The r²SCAN+U gap changes by −25 meV when squeezed and by +23 meV when stretched, so dE/d ln V is 1.18 eV and dE/dP is −15.5 meV per GPa.", "The least direct gap changes by −24 meV when squeezed and by +22 meV when stretched, so its dE/d ln V is 1.16 eV and its dE/dP is −15.2 meV per GPa.", "The integral of the spin density's size, which is 0.40 μB per atom, changes by −0.03% when squeezed and by +0.03% when stretched, so d ln m/d ln V is 0.01. The net moment doesn't change.", "The remaining notes are on the crystal's structure and ground state.", "The magnetic order is undecided, since the lowest states are too close to rank with confidence."]}, "run_times": {"this_property": ["r²SCAN+U relaxation in a fixed cell, 7 runs (40 atoms, 80 k-points, spin-polarised): from 69 s to 4.9 min (both of those: 4 steps) on 16 vCPUs, summing to 18 min.", "r²SCAN+U single point with band energies, 3 runs (40 atoms, 80 k-points, bands at 36 k-points, spin-polarised): 93 s to 3.0 min each on 16 vCPUs (Intel Xeon), summing to 6.5 min.", "Together these used 6.6 vCPU-hours."]}}